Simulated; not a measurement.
{"material": "amorphous Ca₀.₆Ga₀.₄O₁.₂ on monolayer MoS₂", "family": "amorphous insulators on monolayer channels", "design": {"channel": "MoS2", "host": "Ca", "guest": "Ga", "share": 0.4, "nitrogen": 0}, "what": "one periodic stack of amorphous Ca₀.₆Ga₀.₄O₁.₂ and monolayer MoS₂, with two interfaces", "formula": "Ca36Ga24Mo12H8O76S24", "method": "A stack is periodic, with one perfect trigonal prismatic sheet of 12 formula units between the two faces of a film of the insulator. The film was melted and quenched alone by the learned potential PET-MAD, with every mass set to 25 u, and four hydrogens on each face, which extra anions balance (two H₂O in an oxide). Restraints kept it within 21 Å, the anions apart, and each hydrogen on an anion near its face. That potential, with D3's dispersion, laid the sheet on the film and set the stack's height. Then r²SCAN+rVV10 relaxed its atoms for up to about eight steps at Γ, and r²SCAN at one other k-point lined up the sheet and the film's middle by the potentials at their atoms. The insulator's edges are medians over 6 cells of the glass alone, which PET-MAD quenched and r²SCAN relaxed. They are from PBE0 with 1/ε∞ of exact exchange, in one snapshot of PET-MAD's zero-point and 300 K vibrations. The sheet is cut from the 2H crystal, as r²SCAN+rVV10 relaxes that. Its edges are the free sheet's in HSE06, each moved as spin–orbit coupling moves r²SCAN's. The code is our DFT code, but for the crystal, the spin–orbit shifts and the glass's ε∞, which are VASP's.", "check_against_measurements": {"summary": "This method failed its check, against 20 barriers for holes by photoemission on MoS₂ and WS₂ of one or more layers. A change of insulator was 1.31 eV off (root mean square), where 0.5 was allowed and predicting no change gives 1.28. The values were 1.0 eV off, and the worst, one each of TiO₂ and ZnO, 2.5 eV. Three changes of channel on silica were 0.95 eV off, against 0.57. Six conduction edges by internal photoemission were from 0.4 eV too low to 1.4 eV too high. These figures are from before hydrogen was tethered to the anions in the melt. The channel's gap, which the barrier for electrons subtracts, is unchecked, as are the density, the permittivity and the bonds.", "properties": {}}, "caveats": ["The barriers rest on the dipoles of the film's faces, which the potential and the assumed amount of hydrogen set, and the standard errors leave that out. The potential feels no long-range field, and nothing keeps a film unpolarised. So a stack's barriers are for the film's middle, between faces whose own can differ by 2 eV. An insulator that is grown on a sheet may meet it quite differently, and its screening of the sheet's gap isn't included.", "A stack has a gap if r²SCAN gives it over 0.3 eV at its one k-point. The others are averaged in, and the mean is unsound if they are the majority.", "By our own rule, a cell is partly crystallised if its cations' strongest Bragg peak is over half a perfect crystal's. Glassy ones have 0.15 to 0.4 of it, and some lie between.", "The hybrid's gaps of these glasses can miss those of real films by about 2 eV either way. Silica's is 9.9 eV against a measured 8.9 (Afanas'ev and Stesmans, 2000).", "The quick quench leaves defects in some films, such as molecules of water, or silicon with under four anions."], "this_stack": {"electron_barrier_ev": 2.413, "hole_barrier_ev": 0.918, "r2scan_gap_at_one_k_point_ev": 0.867}, "mean_of_all_stacks": {"electron_barrier_ev": 2.631, "hole_barrier_ev": 0.701, "percent_with_a_gap": 100.0}, "partly_crystallised": false, "strongest_bragg_peak_of_the_cations": 0.167, "closest_pair_across_without_hydrogen": {"atoms": "S–O", "angstrom": 2.85}, "hydrogens_on_no_anion": 0, "oxygens_with_two_or_more_hydrogens": 0, "quench_ps": 15.6, "structure_from_learned_potential": {"lattice_angstrom": [[11.0, 0.0, 0.0], [-5.5, 9.526, 0.0], [0.0, 0.0, 26.53]], "sites_fractional": [["Mo", 0.1624, 0.6544, 0.0488], ["S", 0.829, 0.3206, 0.9906], ["S", 0.8305, 0.3243, 0.1079], ["Mo", 0.3293, 0.9879, 0.0493], ["S", 0.997, 0.6554, 0.9898], ["S", 0.9966, 0.6547, 0.1069], ["Mo", 0.1624, 0.1547, 0.0479], ["S", 0.8291, 0.8224, 0.9904], ["S", 0.8291, 0.8206, 0.1078], ["Mo", 0.3289, 0.4896, 0.048], ["S", 0.9938, 0.153, 0.9903], ["S", 0.9977, 0.1559, 0.1076], ["Mo", 0.4952, 0.8211, 0.0507], ["S", 0.1619, 0.4886, 0.9897], ["S", 0.1624, 0.4879, 0.1068], ["Mo", 0.4946, 0.3212, 0.0469], ["S", 0.1628, 0.9867, 0.9898], ["S", 0.162, 0.9887, 0.1074], ["Mo", 0.6617, 0.6552, 0.0487], ["S", 0.3279, 0.3227, 0.9888], ["S", 0.3296, 0.3235, 0.1053], ["Mo", 0.8294, 0.9879, 0.0498], ["S", 0.496, 0.6578, 0.9905], ["S", 0.4947, 0.6532, 0.1081], ["Mo", 0.6627, 0.1562, 0.05], ["S", 0.3313, 0.8212, 0.9918], ["S", 0.3271, 0.8209, 0.1081], ["Mo", 0.8298, 0.4887, 0.0484], ["S", 0.4961, 0.1526, 0.9902], ["S", 0.4953, 0.1576, 0.1072], ["Mo", 0.9959, 0.8208, 0.0488], ["S", 0.6634, 0.4899, 0.9894], ["S", 0.659, 0.4852, 0.1053], ["Mo", 0.9959, 0.3215, 0.0487], ["S", 0.6612, 0.9877, 0.9927], ["S", 0.6632, 0.9897, 0.1088], ["O", 0.7545, 0.2718, 0.5261], ["O", 0.0788, 0.4672, 0.4855], ["Ca", 0.1413, 0.282, 0.2337], ["Ga", 0.0408, 0.703, 0.5023], ["Ca", 0.329, 0.9526, 0.3802], ["O", 0.7799, 0.467, 0.7835], ["O", 0.0264, 0.2967, 0.7241], ["O", 0.7791, 0.4407, 0.4262], ["O", 0.5558, 0.9522, 0.5322], ["Ca", 0.8932, 0.8358, 0.7154], ["O", 0.5029, 0.6812, 0.3762], ["O", 0.9332, 0.6191, 0.6173], ["O", 0.2758, 0.2782, 0.4767], ["Ca", 0.0343, 0.9862, 0.3285], ["Ca", 0.2253, 0.052, 0.6204], ["O", 0.0153, 0.5366, 0.3346], ["Ca", 0.9319, 0.2898, 0.3494], ["O", 0.7647, 0.0041, 0.8779], ["O", 0.4189, 0.1134, 0.315], ["Ca", 0.6555, 0.6946, 0.3138], ["Ca", 0.6566, 0.0962, 0.4632], ["Ga", 0.228, 0.5742, 0.5288], ["O", 0.0274, 0.7562, 0.7438], ["Ga", 0.8222, 0.9723, 0.3882], ["O", 0.0857, 0.5673, 0.6891], ["O", 0.1861, 0.7178, 0.5421], ["O", 0.9417, 0.9085, 0.2501], ["Ga", 0.9537, 0.0495, 0.5882], ["Ga", 0.5149, 0.8377, 0.4046], ["Ca", 0.2379, 0.3785, 0.8327], ["Ca", 0.0847, 0.8721, 0.8236], ["O", 0.1801, 0.5262, 0.5971], ["O", 0.5245, 0.9234, 0.8159], ["O", 0.4396, 0.1133, 0.4468], ["Ga", 0.9942, 0.1314, 0.751], ["O", 0.8181, 0.5943, 0.1934], ["Ca", 0.939, 0.4419, 0.8414], ["Ga", 0.2843, 0.1425, 0.7453], ["O", 0.7429, 0.2804, 0.3119], ["Ga", 0.9207, 0.7662, 0.5878], ["O", 0.5769, 0.1653, 0.7545], ["O", 0.6408, 0.5273, 0.8599], ["O", 0.6434, 0.854, 0.2586], ["Ca", 0.5982, 0.0523, 0.2936], ["O", 0.3095, 0.8819, 0.8796], ["O", 0.7991, 0.6075, 0.2931], ["Ca", 0.6957, 0.4348, 0.5802], ["O", 0.43, 0.9374, 0.2263], ["Ca", 0.8454, 0.5118, 0.7022], ["O", 0.6974, 0.3128, 0.6486], ["O", 0.3946, 0.5878, 0.5165], ["O", 0.1046, 0.0695, 0.7207], ["O", 0.565, 0.012, 0.6671], ["O", 0.4279, 0.5377, 0.2805], ["O", 0.0423, 0.1298, 0.818], ["Ca", 0.4635, 0.4379, 0.7049], ["O", 0.9736, 0.656, 0.8586], ["O", 0.3515, 0.7941, 0.4378], ["Ga", 0.7203, 0.9882, 0.6758], ["O", 0.8766, 0.2505, 0.4328], ["O", 0.7106, 0.6165, 0.6936], ["Ca", 0.6655, 0.1205, 0.5868], ["O", 0.0107, 0.0736, 0.4138], ["Ca", 0.1566, 0.6011, 0.4108], ["Ga", 0.1411, 0.6964, 0.3001], ["O", 0.841, 0.0548, 0.3268], ["O", 0.6908, 0.9139, 0.4393], ["O", 0.227, 0.8231, 0.6438], ["O", 0.6237, 0.8053, 0.65], ["Ca", 0.5681, 0.0241, 0.89], ["O", 0.6866, 0.2605, 0.8741], ["Ca", 0.0329, 0.2151, 0.4806], ["O", 0.5607, 0.0074, 0.3765], ["O", 0.8486, 0.1082, 0.6279], ["Ga", 0.3452, 0.568, 0.3349], ["O", 0.9703, 0.9183, 0.629], ["O", 0.4451, 0.6145, 0.8396], ["Ca", 0.4009, 0.7475, 0.6639], ["Ga", 0.9142, 0.7306, 0.2432], ["Ca", 0.8646, 0.45, 0.261], ["O", 0.133, 0.2075, 0.5919], ["Ga", 0.6419, 0.6508, 0.6355], ["Ga", 0.56, 0.1762, 0.6864], ["O", 0.151, 0.512, 0.7995], ["O", 0.8699, 0.5472, 0.5156], ["Ca", 0.4632, 0.5201, 0.4403], ["Ca", 0.5695, 0.3132, 0.8137], ["O", 0.2183, 0.448, 0.3809], ["O", 0.1859, 0.2075, 0.3074], ["Ca", 0.3566, 0.9288, 0.5107], ["O", 0.059, 0.7454, 0.4364], ["O", 0.0368, 0.3259, 0.8823], ["O", 0.2982, 0.0169, 0.787], ["O", 0.3154, 0.72, 0.3159], ["Ca", 0.592, 0.2646, 0.375], ["O", 0.3694, 0.313, 0.7785], ["Ga", 0.8161, 0.6205, 0.8226], ["Ca", 0.6808, 0.8491, 0.8138], ["Ga", 0.8758, 0.3858, 0.477], ["Ca", 0.4184, 0.3188, 0.2922], ["O", 0.3233, 0.5284, 0.7001], ["Ca", 0.2385, 0.2552, 0.389], ["O", 0.3706, 0.1275, 0.5535], ["Ca", 0.3193, 0.7194, 0.8283], ["Ca", 0.0562, 0.3243, 0.6404], ["O", 0.8835, 0.0068, 0.525], ["Ca", 0.4125, 0.7137, 0.2353], ["O", 0.3357, 0.8054, 0.7404], ["O", 0.3099, 0.2055, 0.216], ["Ca", 0.2648, 0.9921, 0.2525], ["Ca", 0.9243, 0.8716, 0.4629], ["O", 0.5012, 0.4726, 0.6211], ["O", 0.9094, 0.1675, 0.2302], ["O", 0.0368, 0.8506, 0.5339], ["Ga", 0.1631, 0.4863, 0.733], ["O", 0.8067, 0.9912, 0.7358], ["O", 0.8397, 0.8169, 0.3713], ["O", 0.843, 0.7896, 0.8018], ["O", 0.7026, 0.6725, 0.464], ["Ga", 0.168, 0.763, 0.7106], ["O", 0.3878, 0.1755, 0.6841], ["Ga", 0.8263, 0.9938, 0.2553], ["O", 0.1751, 0.5129, 0.2303], ["Ga", 0.4041, 0.2177, 0.4916], ["Ga", 0.1124, 0.6474, 0.6135], ["O", 0.4744, 0.385, 0.3765], ["O", 0.7338, 0.686, 0.5745], ["Ga", 0.4441, 0.9842, 0.7708], ["Ga", 0.7173, 0.5204, 0.4739], ["Ca", 0.3507, 0.3831, 0.5598], ["O", 0.0789, 0.7213, 0.2381], ["Ca", 0.6355, 0.8004, 0.5212], ["O", 0.5523, 0.4002, 0.5075], ["O", 0.1345, 0.8489, 0.3295], ["Ga", 0.9344, 0.1456, 0.8689], ["Ca", 0.8974, 0.6443, 0.3708], ["H", 0.354, 0.2254, 0.1835], ["H", 0.1304, 0.5418, 0.2056], ["H", 0.7215, 0.5712, 0.1933], ["H", 0.4676, 0.9719, 0.1933], ["H", 0.2498, 0.8518, 0.9088], ["H", 0.5113, 0.5856, 0.8506], ["H", 0.6588, 0.5393, 0.8956], ["H", 0.6963, 0.3074, 0.9058]]}, "structure_after_r2scan": {"lattice_angstrom": [[11.0, 0.0, 0.0], [-5.5, 9.526, 0.0], [0.0, 0.0, 26.53]], "sites_fractional": [["Mo", 0.1168, 0.5718, 0.0505], ["S", 0.7862, 0.2404, 0.9906], ["S", 0.7851, 0.2397, 0.1085], ["Mo", 0.284, 0.906, 0.049], ["S", 0.9515, 0.5721, 0.9905], ["S", 0.9499, 0.5731, 0.1086], ["Mo", 0.1168, 0.0724, 0.048], ["S", 0.7848, 0.7398, 0.9895], ["S", 0.7848, 0.7424, 0.1072], ["Mo", 0.2836, 0.4072, 0.0492], ["S", 0.9518, 0.0746, 0.9893], ["S", 0.9512, 0.0721, 0.1077], ["Mo", 0.4505, 0.7398, 0.0498], ["S", 0.1179, 0.408, 0.9908], ["S", 0.1168, 0.4042, 0.1091], ["Mo", 0.4505, 0.2408, 0.0481], ["S", 0.1174, 0.9048, 0.9896], ["S", 0.1172, 0.9068, 0.1077], ["Mo", 0.618, 0.5744, 0.049], ["S", 0.2836, 0.2415, 0.9893], ["S", 0.282, 0.2384, 0.1065], ["Mo", 0.7849, 0.9074, 0.0479], ["S", 0.4505, 0.5741, 0.9904], ["S", 0.4512, 0.5732, 0.1085], ["Mo", 0.6181, 0.074, 0.0492], ["S", 0.2824, 0.7365, 0.9915], ["S", 0.2844, 0.7408, 0.1089], ["Mo", 0.7846, 0.4066, 0.0495], ["S", 0.4509, 0.0735, 0.9901], ["S", 0.4509, 0.0749, 0.1072], ["Mo", 0.9506, 0.7392, 0.049], ["S", 0.619, 0.408, 0.99], ["S", 0.6159, 0.4058, 0.1074], ["Mo", 0.9521, 0.2399, 0.0492], ["S", 0.6154, 0.9054, 0.9903], ["S", 0.6193, 0.9077, 0.108], ["O", 0.7715, 0.2898, 0.529], ["O", 0.0923, 0.4891, 0.4826], ["Ca", 0.1853, 0.3301, 0.237], ["Ga", 0.049, 0.7214, 0.4993], ["Ca", 0.335, 0.9739, 0.38], ["O", 0.7953, 0.4845, 0.7839], ["O", 0.065, 0.3148, 0.718], ["O", 0.7843, 0.4521, 0.4295], ["O", 0.5631, 0.9682, 0.5333], ["Ca", 0.9075, 0.8528, 0.713], ["O", 0.4981, 0.6983, 0.3756], ["O", 0.9517, 0.6432, 0.618], ["O", 0.2892, 0.3028, 0.4743], ["Ca", 0.0309, 0.0027, 0.3253], ["Ca", 0.2407, 0.0774, 0.6227], ["O", 0.0086, 0.5646, 0.3359], ["Ca", 0.942, 0.3138, 0.3512], ["O", 0.7829, 0.0168, 0.8795], ["O", 0.4427, 0.1507, 0.3199], ["Ca", 0.6623, 0.7407, 0.3109], ["Ca", 0.6673, 0.1137, 0.4657], ["Ga", 0.2429, 0.5986, 0.5252], ["O", 0.0384, 0.7681, 0.7413], ["Ga", 0.8286, 0.9971, 0.3881], ["O", 0.1047, 0.5826, 0.6879], ["O", 0.1951, 0.7373, 0.5395], ["O", 0.9073, 0.8984, 0.2522], ["Ga", 0.9667, 0.0699, 0.5865], ["Ga", 0.5167, 0.8548, 0.4071], ["Ca", 0.2523, 0.3958, 0.8319], ["Ca", 0.0945, 0.893, 0.8175], ["O", 0.196, 0.5474, 0.594], ["O", 0.5417, 0.939, 0.8164], ["O", 0.4484, 0.1321, 0.4486], ["Ga", 0.0166, 0.1493, 0.7487], ["O", 0.7805, 0.5846, 0.1928], ["Ca", 0.9562, 0.4613, 0.8397], ["Ga", 0.3052, 0.1609, 0.7478], ["O", 0.7507, 0.2971, 0.3141], ["Ga", 0.9359, 0.7868, 0.5864], ["O", 0.5964, 0.1843, 0.7571], ["O", 0.6604, 0.5491, 0.8608], ["O", 0.6441, 0.8997, 0.2556], ["Ca", 0.5987, 0.0736, 0.2954], ["O", 0.3432, 0.8872, 0.8875], ["O", 0.7606, 0.602, 0.2932], ["Ca", 0.7089, 0.4535, 0.5826], ["O", 0.4141, 0.9627, 0.2283], ["Ca", 0.8643, 0.5342, 0.7025], ["O", 0.7162, 0.3326, 0.6507], ["O", 0.4107, 0.6124, 0.5149], ["O", 0.1229, 0.074, 0.7246], ["O", 0.5814, 0.0309, 0.6695], ["O", 0.4329, 0.5668, 0.2792], ["O", 0.0577, 0.1511, 0.8168], ["Ca", 0.481, 0.4591, 0.7057], ["O", 0.995, 0.6788, 0.8563], ["O", 0.351, 0.8112, 0.4387], ["Ga", 0.7374, 0.0069, 0.6754], ["O", 0.8842, 0.2655, 0.4341], ["O", 0.7253, 0.6337, 0.6927], ["Ca", 0.6723, 0.1353, 0.5881], ["O", 0.0198, 0.0961, 0.4109], ["Ca", 0.1575, 0.6209, 0.407], ["Ga", 0.1328, 0.7233, 0.2992], ["O", 0.8489, 0.0782, 0.3257], ["O", 0.6958, 0.9295, 0.4395], ["O", 0.2448, 0.8427, 0.6428], ["O", 0.6413, 0.8262, 0.6484], ["Ca", 0.5874, 0.036, 0.8913], ["O", 0.6994, 0.2743, 0.8753], ["Ca", 0.0474, 0.2342, 0.4796], ["O", 0.5653, 0.0239, 0.3781], ["O", 0.8582, 0.125, 0.6261], ["Ga", 0.3432, 0.5922, 0.3325], ["O", 0.987, 0.9409, 0.6274], ["O", 0.4582, 0.6293, 0.8422], ["Ca", 0.4213, 0.7751, 0.6649], ["Ga", 0.8822, 0.724, 0.2423], ["Ca", 0.8588, 0.4643, 0.2626], ["O", 0.1415, 0.2325, 0.5904], ["Ga", 0.6549, 0.6688, 0.635], ["Ga", 0.5799, 0.1962, 0.6891], ["O", 0.1635, 0.5247, 0.7977], ["O", 0.883, 0.5643, 0.5173], ["Ca", 0.4808, 0.5438, 0.4403], ["Ca", 0.5851, 0.3317, 0.8153], ["O", 0.2045, 0.4553, 0.371], ["O", 0.2133, 0.213, 0.3022], ["Ca", 0.3645, 0.9516, 0.5119], ["O", 0.0543, 0.7578, 0.4329], ["O", 0.0482, 0.3411, 0.8834], ["O", 0.3215, 0.0428, 0.7932], ["O", 0.3061, 0.7388, 0.3152], ["Ca", 0.6018, 0.2784, 0.3799], ["O", 0.3855, 0.3327, 0.7797], ["Ga", 0.8333, 0.6396, 0.8222], ["Ca", 0.6956, 0.8641, 0.8134], ["Ga", 0.8882, 0.4031, 0.4786], ["Ca", 0.4789, 0.3815, 0.2949], ["O", 0.3619, 0.5714, 0.7059], ["Ca", 0.2528, 0.2764, 0.3839], ["O", 0.3772, 0.1482, 0.5542], ["Ca", 0.3343, 0.7344, 0.8276], ["Ca", 0.0507, 0.3464, 0.6354], ["O", 0.8946, 0.025, 0.5234], ["Ca", 0.4116, 0.7489, 0.235], ["O", 0.3474, 0.8284, 0.7416], ["O", 0.3768, 0.2816, 0.2168], ["Ca", 0.2882, 0.0648, 0.2603], ["Ca", 0.9343, 0.8916, 0.46], ["O", 0.5134, 0.49, 0.6217], ["O", 0.9523, 0.192, 0.2272], ["O", 0.0465, 0.8692, 0.531], ["Ga", 0.1877, 0.5059, 0.7309], ["O", 0.828, 0.0127, 0.7346], ["O", 0.8407, 0.838, 0.37], ["O", 0.8581, 0.8071, 0.8002], ["O", 0.718, 0.6891, 0.4623], ["Ga", 0.1815, 0.7772, 0.7086], ["O", 0.4069, 0.1945, 0.6865], ["Ga", 0.8335, 0.0244, 0.2529], ["O", 0.1997, 0.5463, 0.2204], ["Ga", 0.4129, 0.2394, 0.4923], ["Ga", 0.1303, 0.6708, 0.6101], ["O", 0.492, 0.4104, 0.3789], ["O", 0.7477, 0.7032, 0.5742], ["Ga", 0.4609, 0.0035, 0.7729], ["Ga", 0.7281, 0.5366, 0.4774], ["Ca", 0.3608, 0.4083, 0.5602], ["O", 0.0368, 0.6985, 0.2391], ["Ca", 0.6498, 0.8209, 0.5217], ["O", 0.563, 0.419, 0.5106], ["O", 0.1533, 0.8903, 0.3224], ["Ga", 0.9485, 0.162, 0.8678], ["Ca", 0.868, 0.6447, 0.3729], ["H", 0.4311, 0.3048, 0.1863], ["H", 0.1342, 0.5712, 0.2062], ["H", 0.6826, 0.5562, 0.1971], ["H", 0.45, 0.0018, 0.1955], ["H", 0.2646, 0.8567, 0.9099], ["H", 0.5241, 0.5994, 0.8527], ["H", 0.6812, 0.5632, 0.8963], ["H", 0.712, 0.3246, 0.9064]]}, "definitions": "The barrier for holes is the channel's valence edge less the insulator's, and that for electrons is the insulator's conduction edge less the channel's. By our own rule, the glass's valence edge passes over one filled level for every 20 anions, which in oxides usually puts it 0.2 to 0.7 eV under the highest, and with nitrogen can put it further. Its conduction edge passes over up to as many empty levels that are spread over fewer than ten atoms.", "run_times": ["r²SCAN and HSE06 on the channel in our DFT code, 2 runs (3 to 12 atoms): 8 to 30 s each on 16 vCPUs (AMD EPYC, Intel Xeon).", "melt, quench and vibrations of the glass with PET-MAD, 6 runs (121 atoms): 2,902 to 3,726 s each on 4 vCPUs (AMD EPYC).", "r²SCAN relaxation of the glass in our DFT code, 6 runs (121 atoms): 150 to 550 s each on 16 vCPUs (AMD EPYC, Intel Xeon).", "levels of the glass in our DFT code, once with HSE06 and twice with dielectric-dependent PBE0, 6 runs (121 atoms): 398 to 678 s each on 16 vCPUs (AMD EPYC, Intel Xeon).", "melt and quench of the film with PET-MAD, 16 runs (144 atoms): 1,840 to 4,546 s each on 4 vCPUs (AMD EPYC).", "relaxation of the sheet on the film with PET-MAD and D3, 16 runs (180 atoms): 439 to 1,030 s each on 4 vCPUs (AMD EPYC).", "r²SCAN+rVV10 relaxation of the stack in our DFT code, 16 runs (180 atoms): 79 to 200 s each on 16 vCPUs (AMD EPYC, Intel Xeon)."]}